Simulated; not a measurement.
{"material": "amorphous Ga₉₅Zn₅ oxide", "nominal_atomic_percent": {"Ga": 38.38, "O": 59.6, "Zn": 2.02}, "how_its_cells_were_made": "The learned potential PET-MAD-S 1.6 cooled 6 melts of about 99 atoms (starting temperature 2600 to 3200 K) at 58 to 71 K/ps, with its pressure corrected to DFT's, to 45% of their starting temperature, and then to 300 K in a few ps. VASP, in r²SCAN+rVV10 without spin, then relaxed each glass's atoms and volume at 0 K. Springs kept the hot anions from pairing. So fast a quench leaves more disorder than a real glass has, and the composition may really crystallise or unmix.", "cell": "Number 6 of 6. One cell's values scatter about the glass's.", "atoms_in_the_cell": {"Ga": 38, "O": 59, "Zn": 2}, "structure": {"method": "A learned potential's quench, last relaxed in r²SCAN+rVV10 by our DFT code.", "cubic_cell_side_angstrom": 10.513, "positions_angstrom": {"Ga": [[8.84, 4.26, 6.74], [2.68, 7.51, 3.16], [1.19, 9.47, 1.56], [7.35, 9.87, 7.25], [4.52, 5.38, 9.11], [9.38, 6.54, 0.1], [1.91, 7.55, 8.85], [6.28, 1.94, 5.69], [4.26, 5.09, 1.59], [1.38, 0.97, 4.04], [9.79, 0.9, 6.76], [3.38, 1.31, 1.38], [6.24, 1.86, 2.63], [6.75, 3.32, 8.52], [9.93, 3.24, 4.4], [9.66, 8.03, 2.95], [8.02, 7.03, 5.55], [10.0, 8.88, 9.1], [3.41, 3.34, 5.46], [3.47, 6.65, 6.41], [6.01, 0.91, 10.27], [9.94, 2.65, 9.42], [7.09, 4.27, 0.77], [0.45, 6.12, 5.15], [4.24, 8.7, 0.44], [7.37, 9.92, 4.24], [4.24, 9.45, 7.96], [4.31, 10.1, 4.04], [5.97, 5.35, 6.31], [2.23, 3.6, 10.47], [1.37, 4.5, 7.67], [1.64, 0.5, 9.18], [9.2, 0.98, 1.92], [3.82, 2.22, 8.0], [1.78, 9.21, 5.99], [7.47, 8.92, 0.93], [7.12, 4.54, 3.67], [2.04, 4.12, 2.91]], "O": [[7.76, 0.88, 3.16], [5.69, 1.86, 8.72], [2.45, 2.67, 4.05], [3.12, 5.7, 2.94], [8.57, 4.41, 4.84], [5.98, 9.7, 8.39], [6.19, 4.66, 9.64], [5.81, 0.13, 4.93], [1.95, 0.49, 2.28], [7.65, 8.55, 2.93], [5.83, 8.06, 1.03], [8.11, 3.74, 2.34], [4.66, 0.88, 2.71], [0.26, 7.14, 9.52], [10.35, 1.85, 3.31], [6.22, 2.5, 0.9], [1.13, 8.83, 7.71], [4.52, 2.1, 6.26], [6.09, 3.0, 4.1], [3.53, 8.34, 9.28], [8.54, 8.14, 10.16], [7.5, 8.78, 5.72], [5.03, 6.31, 7.59], [0.84, 9.7, 10.2], [7.78, 0.95, 6.32], [6.03, 5.29, 2.09], [4.16, 5.05, 5.55], [2.3, 3.14, 6.92], [6.57, 6.17, 4.59], [8.7, 4.86, 10.49], [1.14, 4.27, 1.34], [0.64, 4.65, 4.06], [2.27, 1.74, 10.41], [2.71, 10.37, 4.83], [9.93, 2.68, 6.15], [9.07, 9.86, 7.87], [7.49, 0.16, 0.5], [9.49, 6.56, 1.91], [3.62, 8.54, 6.51], [2.76, 8.37, 1.42], [4.36, 8.27, 3.65], [6.62, 3.63, 6.69], [8.56, 3.22, 8.35], [9.6, 2.19, 0.61], [0.37, 0.02, 5.5], [9.6, 7.27, 4.71], [3.5, 3.35, 1.55], [0.2, 1.32, 8.38], [2.44, 6.04, 7.89], [10.49, 5.3, 6.75], [0.76, 3.95, 9.29], [3.6, 3.72, 9.11], [1.98, 7.17, 5.22], [4.42, 0.08, 0.23], [7.78, 5.91, 6.96], [1.0, 8.32, 3.12], [3.73, 5.96, 0.11], [9.8, 9.73, 1.94], [3.14, 0.47, 8.09]], "Zn": [[9.8, 4.12, 1.5], [5.93, 7.31, 2.92]]}}, "density": {"method": "The volume that VASP's r²SCAN+rVV10 gave after the learned potential's quench.", "known_error": "It was 4% from the measured density (root mean square) in 45 oxide glasses and dense films.", "g_per_cm3": 5.32}, "thermal_conductivity": {"method": "Calculated by the harmonic theory of Allen and Feldman, in r²SCAN+rVV10 without spin, by our plane-wave PAW DFT code. That relaxed the cell's atoms again at its volume, to 0.003 eV/Å, and found its force constants by perturbation theory, at 500 eV and Γ. They were interpolated to 4×4×4 wavevectors, with the long-ranged forces of the Born charges. A mode's diffusivity sums its couplings to the others by the heat flux, and we gave that sum's delta function a Gaussian's standard deviation of 1.1 meV, which is four spacings of the lower half of the modes. The modes have Bose–Einstein statistics, and the structure is frozen at every temperature. Anharmonicity, the long free paths of sound waves, any electrons' heat and a film's interfaces are left out.", "known_error": "It usually reads low, and it failed its check on films. For about 55 bulk oxide glasses at room temperature, it gave a median 0.8 of the measured value, and 0.65 to 1.1 for eight in ten. About a quarter of those were measured as diffusivities, which we multiplied by our own heat capacities. For 19 oxide and nitride films the median was 0.8 too, but that range was 0.5 to 1.6, and it predicted the changes between one laboratory's films no better than assuming none. In–Zn and In–Ga–Zn oxides read 0.45 to 0.75, and no oxide of Hf or Zr could be checked. Other temperatures are nearly unchecked, and the cold values can be much lower still, as Si₃N₄'s was at 100 K.", "at_300_k_w_per_m_k": 0.891, "along_x_y_and_z_at_300_k_w_per_m_k": [0.95, 0.827, 0.897], "by_temperature_w_per_m_k": {"100 K": 0.49, "150 K": 0.655, "200 K": 0.763, "250 K": 0.838, "300 K": 0.891, "400 K": 0.957, "500 K": 0.993, "600 K": 1.01}}, "dielectric_response": {"method": "Perturbation theory in r²SCAN+rVV10 by our DFT code, on a shifted 2×2×2 mesh, with the ions' part from the harmonic modes at Γ. One soft mode can dominate that part in a cell.", "known_error": "These weren't themselves checked against measurements. In 356 oxide cells both constants were a median 2% above those of a method in VASP, whose static constant erred by about 25% against measured oxides. That one was 1.6 to 1.8 times too high for five of nine films with much La or Zr, and only 0.4 to 0.6 of the four highest measured constants, those of Nb₂O₅, SrTa₂O₆, LaLuO₃ and a bismuth borate.", "electronic_dielectric_constant": 3.64, "static_dielectric_constant": 14.3, "mean_born_charges_e": {"Ga": 2.95, "O": -1.98, "Zn": 2.21}}, "run_times": ["r²SCAN+rVV10 relaxation, perturbation theory with a field and Allen–Feldman sums in our DFT code (99 atoms): 565 s on 16 vCPUs (AMD EPYC)."]}